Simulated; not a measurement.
{"formula": "BaZrO3", "space_group": "Pm-3m", "property": "relaxed structure and ground state", "method": {"name": "r²SCAN", "program": "dft", "in_general": "The crystal is relaxed with density functional theory in a plane-wave PAW code, using r²SCAN, a meta-GGA functional, with spin. DFT starts from a learned potential's guess (PET-MAD or PET-OMat) where that lies near the starting structure, and from the starting structure too where the guess goes far. A few collinear magnetic orders are tried wherever a moment survives, and the relaxation keeps the starting symmetry unless such an order lowers it. All this is at 0 K, for perfectly ordered crystals, without zero-point energy, spin–orbit coupling, a Hubbard U or long-range dispersion forces."}, "values": {"volume_Å3_per_atom": 14.87, "density_g_per_cm3": 6.18, "formation_energy_eV_per_atom": -3.596, "cohesive_energy_eV_per_atom": 6.85, "band_gap_eV": 3.73, "least_direct_gap_eV": 3.96, "magnetic_order": "none"}, "structure": {"cell": {"a": 4.205}, "sites": [["Ba", "1a", 0, 0, 0], ["Zr", "1b", 0.5, 0.5, 0.5], ["O", "3c", 0, 0.5, 0.5]], "relaxed_in": "r²SCAN", "starting_structure": "a measured one from the Crystallography Open Database", "before_relaxation": {"space_group": "Pm-3m", "cell": {"a": 4.191}, "sites": [["Ba", "1a", 0, 0, 0], ["Zr", "1b", 0.5, 0.5, 0.5], ["O", "3c", 0, 0.5, 0.5]]}}, "measured": ["Measured at an unlisted temperature: a = 4.191 Å (Levin et al., Journal of Solid State Chemistry 175, 170, 2003; COD 1532743). The relaxed volume is 1.0% larger."], "notes_on_the_results": {"notes": ["Relaxed BaZrO₃: space group Pm-3m, 5 atoms in the primitive cell, 14.87 Å³ per atom, 6.18 g/cm³", "Neighbours: Ba has 12 O at 2.97 Å [BaO₁₂ cuboctahedron]. Zr has 6 O at 2.10 Å [ZrO₆ octahedron]. O has 2 Zr at 2.10 Å (180° apart) and 4 Ba at 2.97 Å. The shortest Ba–Zr distance is 3.64 Å.", "Formation energy: −3.596 eV per atom, from bcc Ba (space group Im-3m), ω-Zr (space group P6/mmm, lower in r²SCAN than its usual form) and O₂ molecules.", "Magnetism: no moments survive from a start with parallel spins.", "Band gap (r²SCAN): 3.73 eV, indirect, from R to Γ. The least direct gap is 3.96 eV, at Γ."]}, "run_times": {"this_calculation": ["r²SCAN single point, 2 runs (5 atoms): 2 s (500 k-points) and 17 s (128 k-points, spin-polarised) on 4 vCPUs (Intel Xeon).", "r²SCAN relaxation (5 atoms, 128 k-points, 4 steps): 19 s on 4 vCPUs (Intel Xeon).", "r²SCAN single point with band energies, 2 runs (5 atoms, 128 k-points): 3 s (bands at 49 k-points) and 4 s (bands at 4 k-points) on 4 vCPUs (Intel Xeon).", "Together these used 3.0 vCPU-minutes."]}}